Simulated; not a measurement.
{"formula": "Li(NH3)Cl", "space_group": "Cmc2_1", "property": "refractive index and optical absorption", "method": {"name": "r²SCAN+rVV10 by independent particles, moved to HSE06's gap, without excitons, local fields, phonons or spin–orbit coupling", "program": "dft", "known_error": "In our tests on 54 crystals with direct gaps over 1.2 eV, it missed the refractive index measured below the gap by 3% on average, while Abbe numbers were about a quarter too high, and absorption near the edge was often only half the measured."}, "notes": ["Local fields would lower the index and the absorption most for light polarised perpendicular to its layers. In our tests on four layered semiconductors, that index less the one within the layers was 0.2 to 0.6 too high, so a large birefringence may be half the real one, and a small one many times too small or of the wrong sign.", "The onsets rest on HSE06's gap, which is too narrow in such halides, and leave out excitons, which lower a real edge and so take back part of that error. In our tests on five, that gap lay from 1.5 eV under the measured edge of absorption to 0.3 above it.", "The remaining notes are on the crystal's structure and ground state.", "The gap in r²SCAN+rVV10 is typically 20 to 30% too narrow, by our tests."], "values": {"refractive_index_at_long_wavelengths": 1.55, "electronic_permittivity": 2.41, "refractive_index_at_589_nm": 1.57, "refractive_index_at_589_nm_by_polarisation": {"along a": 1.57, "along b": 1.57, "along c": 1.55}, "birefringence_at_long_wavelengths": 0.018, "birefringence_at_589_nm": 0.019, "abbe_number": 56, "onset_of_direct_absorption_at_1_per_μm_eV": 6.68, "onset_above_band_gap_eV": 0.11, "onset_of_direct_absorption_at_10_per_μm_eV": 7.55, "direct_absorption_at_589_nm_per_μm": 0, "efficiency_of_an_ideal_solar_cell_0.5_μm_thick_by_direct_absorption_percent": 0.0}, "structure": {"cell": {"a": 3.84, "b": 12.985, "c": 5.496}, "sites": [["Li", "4a", 0, 0.1823, 0], ["N", "4a", 0, 0.07, 0.2539], ["H", "4a", 0, 0.1047, 0.4199], ["H", "8b", 0.2086, 0.0217, 0.2531], ["Cl", "4a", 0, 0.3353, 0.2437]], "relaxed_in": "r²SCAN+rVV10", "starting_structure": "a guess, made by putting other elements into another crystal's structure, and relaxing or resizing it with learned potentials"}, "ground_state": {"method": "r²SCAN+rVV10", "program": "dft", "energy_above_hull_meV_per_atom": 0, "magnetic_order": "none"}, "notes_on_the_results": {"notes": ["Every transition is moved up by 0.98 eV, which makes the least direct gap 6.57 eV, as in HSE06. That is also its band gap.", "The transition across r²SCAN+rVV10's least direct gap, at Γ, is allowed: its Kane energy 2|p|²/m is 1.46 eV, as a mean over polarisations (0.00 along a, 0.00 along b and 4.4 along c).", "Some polarisation reaches 1 per μm at 6.58 eV, and at 6.88 eV all of them do, a spread of 0.29 eV. By axis, it is first reached at 6.88 eV along a, 6.76 eV along b and 6.58 eV along c.", "Up to 14 eV, the mean ε₂, smoothed by 0.1 eV, has peaks of 4.0 at 9.9 eV, 2.6 at 11.6 eV and 3.8 at 12.9 eV."]}, "run_times": {"this_property": ["HSE06 single point (12 atoms, 48 k-points): 8 s on 16 vCPUs (AMD EPYC).", "r²SCAN+rVV10 single point with independent-particle optics (12 atoms, 144 k-points, 53 bands, k·p interpolation between the k-points): 25 s on 4 vCPUs (AMD EPYC).", "r²SCAN+rVV10 single point with independent-particle optics (12 atoms, 144 k-points, 1 k-point for the optics, 23 empty bands): 18 s on 4 vCPUs (AMD EPYC).", "Together these used 5.0 vCPU-minutes."]}}